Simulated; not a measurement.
{"formula": "ZrNiZn", "space_group": "P-62m", "property": "electric field gradients and quadrupole couplings", "method": {"name": "r²SCAN", "program": "our DFT code", "known_error": "In our tests on 74 crystals, 83 quadrupole couplings of various elements lay typically 10% from the measured ones, and within 25% four times in five, though small ones can be far off."}, "notes": ["The gradients are for atoms at rest. Vzz is the tensor's principal value of largest size. A coupling is the size of eQVzz/h, for the isotope's tabulated quadrupole moment Q (Stone, IAEA, INDC(NDS)-0833, 2021). A site's number counts its element's sites in the structure's order."], "caution": "Some of these results are doubtful; see the notes after them.", "values": {"sites": {"Zr": {"Vzz_1e21_V_per_m2": -2.83, "asymmetry": 0.22, "isotope": "91Zr", "quadrupole_coupling_size_MHz": 12.0, "highest_NQR_line_MHz": 3.58}, "Ni1": {"Vzz_1e21_V_per_m2": 0.98, "asymmetry": 0.0, "isotope": "61Ni", "quadrupole_coupling_size_MHz": 3.85, "highest_NQR_line_MHz": 1.93}, "Ni2": {"Vzz_1e21_V_per_m2": 6.5, "asymmetry": 0.0, "isotope": "61Ni", "quadrupole_coupling_size_MHz": 25.4, "highest_NQR_line_MHz": 12.7}, "Zn": {"Vzz_1e21_V_per_m2": 0.89, "asymmetry": 0.78, "Vzz_axis": "along c", "isotope": "67Zn", "quadrupole_coupling_size_MHz": 2.62, "highest_NQR_line_MHz": 0.719}}}, "structure": {"cell": {"a": 6.837, "c": 3.423}, "sites": [["Zr", "3f", 0.4064, 0, 0], ["Ni", "1a", 0, 0, 0], ["Ni", "2d", "1/3", "2/3", 0.5], ["Zn", "3g", 0.7439, 0, 0.5]], "relaxed_in": "r²SCAN", "starting_structure": "a calculated one from the Open Quantum Materials Database"}, "ground_state": {"method": "r²SCAN", "program": "our DFT code", "energy_above_hull_meV_per_atom": 0, "magnetic_order": "none"}, "notes_on_the_results": {"notes": ["The gradient at Ni1 and Ni2 is less sure than the known error says. In our repeats of gradients over 0.3 × 10²¹ V/m² that passed our other checks, our DFT code's and VASP's sizes differed by over a quarter at 17 of 48 sites of Ni and 12 of 44 of Ir, against 4% of all others.", "At Zr, Ni1 and Ni2, a coarser mesh of k-points may change the gradient by up to a quarter, or by 0.04 × 10²¹ V/m² where it is small."]}, "run_times": {"this_property": ["Our DFT code, r²SCAN single point with electric field gradients (9 atoms, 3,456 k-points): 31 s on 16 vCPUs (AMD EPYC).", "Our DFT code, r²SCAN single point with electric field gradients (9 atoms, 1,900 k-points): 66 s on 4 vCPUs (AMD EPYC).", "Together these used 13 vCPU-minutes."]}}